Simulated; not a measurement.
{"formula": "Ba2RhIn", "space_group": "Cm", "property": "Bader charges", "method": {"name": "r²SCAN+rVV10, with Bader's analysis of the density", "program": "our DFT code", "known_error": "In our tests on over 100 crystals, our DFT code's and VASP's mean charges of an element differed by 0.01 e in the median, and by about 0.3 e at most, in perchlorates, where our DFT code's match a calculation with all the electrons."}, "notes": ["Sites are numbered by element in the order of the structure's list, and are given only where an element's atoms differ by 0.05 e or more.", "A Bader charge is not an oxidation state: in a salt it's usually smaller, and in an alloy it also counts how the atoms share the space.", "Our own script averages the atoms' charges, and gives any maximum of the density on a bond between two like atoms of a non-metal or metalloid to those atoms.", "Electrons between the atoms, as in an electride, count as an atom's unless the density has a maximum there."], "caution": "The crystal's structure or ground state is in some doubt; see the notes after the results.", "structure": {"cell": {"a": 8.81, "b": 4.237, "c": 8.788, "beta": 107.06}, "sites": [["Ba", "2a", 0, 0, 0], ["Ba", "2a", 0.1517, 0, 0.518], ["Rh", "2a", 0.4677, 0, 0.2589], ["In", "2a", 0.7741, 0, 0.2589]], "relaxed_in": "r²SCAN+rVV10", "starting_structure": "a calculated one from the Alexandria database"}, "values": {"mean_charges_e": {"Ba": 0.82, "Rh": -1.32, "In": -0.32}, "charges_of_unlike_sites_e": {"Ba1": 0.79, "Ba2": 0.85}, "mean_basin_volumes_Å3": {"Ba": 46.4, "Rh": 31.5, "In": 32.4}}, "ground_state": {"method": "r²SCAN+rVV10", "program": "our DFT code", "energy_above_hull_meV_per_atom": 47, "magnetic_order": "ferromagnetic", "kind_of_order_is_decided_in_this_method": false}, "notes_on_the_results": {"notes": ["The remaining notes are on the crystal's structure and ground state.", "The magnetic order is undecided, since no order with opposed spins was tried. DFT often gives a metal weak moments that the real one lacks, so this one's may not be real."]}, "run_times": {"this_property": ["Our DFT code, r²SCAN+rVV10 single point with Bader charges (4 atoms, 1,512 k-points, spin-polarised): 14 min on 16 vCPUs (Intel Xeon)."]}}